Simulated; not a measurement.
{"formula": "LiGa4VO8", "space_group": "C2/m", "property": "altermagnetism and spin splitting", "method": {"name": "r²SCAN+U (U = 1 eV on V)", "program": "dft", "known_error": "Its classing of a given order agreed with a second analysis for all 137 antiferromagnets in our tests, so it is as sure as the calculated order and structure."}, "notes": ["In the calculated order, spins are parallel out to 5.74 Å, and opposed in all of the V–V pairs at 5.79 Å and in 2/3 at 5.87 Å. The real crystal's pattern can be another.", "The remaining notes are on the crystal's structure and ground state.", "In our tests on oxides, the gap in r²SCAN with a U missed measured ones by 0.5 eV on average, and was about as often too wide as too narrow.", "r²SCAN+U can choose the wrong magnetic order, or give one to a crystal that really has none."], "values": {"is_altermagnet": false, "largest_spin_moment_within_a_sphere_μB": 1.54}, "structure": {"cell": {"a": 9.982, "b": 5.86, "c": 5.745, "beta": 123.98}, "sites": [["Li", "2a", 0, 0, 0], ["Ga", "4e", 0.25, 0.25, 0], ["Ga", "4i", 0.3824, 0, 0.6212], ["V", "2c", 0, 0, 0.5], ["O", "4i", 0.2489, 0, 0.2297], ["O", "4i", 0.2496, 0, 0.7599], ["O", "8j", 0.0118, 0.2404, 0.7537]], "relaxed_in": "r²SCAN+U (U = 1 eV on V)", "starting_structure": "a calculated one, made by putting other elements into a structure from the Materials Project or the Crystallography Open Database and relaxing it with the learned potential PET-OMat"}, "ground_state": {"method": "r²SCAN+U", "program": "dft", "energy_above_hull_meV_per_atom": 16, "magnetic_order": "antiferromagnetic"}, "notes_on_the_results": {"notes": ["It isn't an altermagnet, since a translation takes one spin's atoms to the other's, which makes the two spins' bands the same at every k-point. None of the orders that were searched is one."]}}